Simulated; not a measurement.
{"formula": "Ba2CaAu4Ga3", "space_group": "P-4m2", "property": "Bader charges", "method": {"name": "r²SCAN, with Bader's analysis of the density", "program": "our DFT code", "known_error": "In our tests on over 100 crystals, our DFT code's and VASP's mean charges of an element differed by 0.01 e in the median, and by about 0.3 e at most, in perchlorates, where our DFT code's match a calculation with all the electrons."}, "notes": ["Sites are numbered by element in the order of the structure's list, and are given only where an element's atoms differ by 0.05 e or more.", "A Bader charge is not an oxidation state: in a salt it's usually smaller, and in an alloy it also counts how the atoms share the space.", "Our own script averages the atoms' charges, and gives any maximum of the density on a bond between two like atoms of a non-metal or metalloid to those atoms.", "Electrons between the atoms, as in an electride, count as an atom's unless the density has a maximum there.", "The values leave out spin–orbit coupling."], "structure": {"cell": {"a": 4.685, "c": 11.19}, "sites": [["Ba", "2g", 0, 0.5, 0.2703], ["Ca", "1a", 0, 0, 0], ["Au", "1c", 0.5, 0.5, 0.5], ["Au", "1d", 0, 0, 0.5], ["Au", "2g", 0, 0.5, 0.8461], ["Ga", "1b", 0.5, 0.5, 0], ["Ga", "2g", 0, 0.5, 0.6114]], "relaxed_in": "r²SCAN", "starting_structure": "a calculated one from the Alexandria database"}, "values": {"mean_charges_e": {"Ba": 1.29, "Ca": 1.34, "Au": -1.09, "Ga": 0.15}, "charges_of_unlike_sites_e": {"Au1": -0.85, "Au2": -0.88, "Au3": -1.32, "Ga1": -0.23, "Ga2": 0.34}, "mean_basin_volumes_Å3": {"Ba": 26.8, "Ca": 14.5, "Au": 29.6, "Ga": 19.7}}, "ground_state": {"method": "r²SCAN", "program": "our DFT code", "energy_above_hull_meV_per_atom": 89, "magnetic_order": "none"}, "run_times": {"this_property": ["Our DFT code, r²SCAN single point with Bader charges (10 atoms, 384 k-points): 40 s on 4 vCPUs (AMD EPYC)."]}}